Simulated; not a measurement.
{"formula": "La3ScO6", "space_group": "R-3", "property": "phonon spectrum", "method": {"name": "harmonic phonons by finite displacements in r²SCAN", "program": "The DFT code for the forces and phonopy 4.13 for the interpolation, with our own scripts for the force constants and sums", "known_error": "In our tests of r²SCAN on insulators without moments, the highest optical frequency at Γ, without any longitudinal shift, was typically 1.3% from the measured one (91 crystals) and the entropy at 298 K 1.2% (62), with nine in ten within about 6 and 4%, but one soft polar mode was 30% too low."}, "notes": ["The force constants are from frozen waves at 4 distinct wavevectors, on a superlattice that is at least 13 Å across.", "The LO–TO splitting is from Born charges and ε∞ found by perturbation theory with r²SCAN.", "The optical frequencies at Γ are without the shift of the longitudinal modes.", "The sums over the modes are given whether or not the crystal survives to each temperature, and leave out anharmonicity and thermal expansion.", "An instability between the calculated wavevectors could be missed, as could a weak one to a uniform strain.", "The Debye temperature is that of a Debye spectrum with the same mean frequency, and can lie far from the usual one, which rests on the sound waves.", "The dispersion's lines are in the reciprocal axes of the conventional cell, and run from Γ up to the wave that doubles the primitive cell. A point with * is interpolated, which is least sure for the lowest branches, and can make a real mode imaginary. At ζ = 0 the longitudinal modes have their shift for that direction.", "Wavevectors q are in the reciprocal axes of the conventional cell.", "The remaining notes are on the crystal's structure and ground state.", "The gap in r²SCAN is typically 20 to 30% too narrow, by our tests."], "caution": "The crystal's structure or ground state is in some doubt; see the notes after the results.", "structure": {"cell": {"a": 10.007, "c": 11.429}, "sites": [["La", "18f", 0.0406, 0.2668, 0.2045], ["Sc", "3a", 0, 0, 0], ["Sc", "3b", 0, 0, 0.5], ["O", "18f", 0.0272, 0.1815, 0.8865], ["O", "18f", 0.0308, 0.2025, 0.4056]], "relaxed_in": "r²SCAN", "starting_structure": "a calculated one from the Materials Project"}, "values": {"has_imaginary_modes": false, "highest_frequency_cm-1": 591, "optical_frequencies_at_gamma_cm-1": [78, 78, 92, 103, 121, 121, 127, 132, 132, 150, 150, 150, 189, 194, 209, 209, 218, 226, 226, 228, 228, 233, 233, 252, 254, 254, 272, 272, 280, 280, 290, 305, 306, 314, 321, 321, 322, 322, 335, 341, 343, 344, 344, 367, 367, 381, 391, 391, 401, 401, 489, 510, 510, 522, 522, 546, 565], "highest_longitudinal_frequency_at_gamma_cm-1": 582, "frequencies_at_zone_boundary_cm-1": {"q = (1/2, 0, 1/2)": [57, 62, 66, 76, 97, 103, 107, 113, 120, 124, 130, 131, 136, 138, 160, 163, 183, 191, 213, 214, 216, 228, 233, 236, 237, 238, 253, 256, 260, 264, 269, 285, 291, 296, 298, 302, 310, 320, 321, 326, 328, 331, 347, 348, 363, 369, 378, 379, 390, 394, 397, 410, 484, 493, 508, 516, 540, 541, 572, 580], "q = (0, 1/2, 1)": [68, 75, 88, 88, 90, 98, 98, 100, 112, 117, 133, 134, 150, 154, 163, 169, 174, 189, 194, 213, 213, 220, 221, 228, 235, 243, 244, 252, 255, 258, 269, 279, 286, 288, 299, 303, 308, 312, 326, 332, 340, 344, 346, 356, 360, 361, 375, 379, 384, 400, 413, 419, 468, 502, 504, 509, 540, 555, 570, 588], "q = (0, 0, 3/2)": [68, 68, 79, 79, 95, 108, 110, 110, 119, 127, 127, 143, 143, 144, 159, 173, 173, 185, 203, 215, 215, 220, 220, 225, 233, 233, 244, 248, 248, 261, 261, 274, 280, 280, 286, 311, 311, 314, 314, 321, 337, 347, 358, 364, 364, 364, 364, 381, 381, 415, 417, 417, 460, 492, 530, 530, 531, 531, 578, 591]}, "dispersion_cm-1": {"(ζ, 0, 0)": {"ζ = 0": [0, 0, 0, 78, 78, 92, 103, 121, 121, 127, 132, 132, 150, 150, 150, 189, 194, 209, 209, 218, 226, 228, 228, 229, 233, 239, 252, 254, 272, 272, 278, 280, 290, 301, 305, 306, 315, 321, 321, 322, 333, 335, 341, 343, 345, 367, 367, 381, 391, 391, 400, 401, 489, 510, 510, 516, 522, 546, 565, 582], "ζ = 3/4*": [66, 71, 74, 83, 92, 101, 107, 110, 116, 123, 132, 133, 143, 147, 153, 169, 182, 184, 204, 215, 220, 223, 228, 232, 236, 242, 242, 247, 252, 260, 266, 283, 285, 289, 296, 303, 305, 317, 322, 327, 332, 343, 347, 354, 361, 368, 375, 379, 387, 401, 410, 418, 466, 505, 511, 521, 527, 546, 573, 587], "ζ = 3/2": [68, 75, 88, 88, 90, 98, 98, 100, 112, 117, 133, 134, 150, 154, 163, 169, 174, 189, 194, 213, 213, 220, 221, 228, 235, 243, 244, 252, 255, 258, 269, 279, 286, 288, 299, 303, 308, 312, 326, 332, 340, 344, 346, 356, 360, 361, 375, 379, 384, 400, 413, 419, 468, 502, 504, 509, 540, 555, 570, 588]}, "(ζ, ζ, 0)": {"ζ = 0": [0, 0, 0, 78, 78, 92, 103, 121, 121, 127, 132, 132, 150, 150, 150, 189, 194, 209, 209, 218, 226, 228, 228, 229, 233, 239, 252, 254, 272, 272, 278, 280, 290, 301, 305, 306, 315, 321, 321, 322, 333, 335, 341, 343, 345, 367, 367, 381, 391, 391, 400, 401, 489, 510, 510, 516, 522, 546, 565, 582], "ζ = 1/3*": [54, 68, 79, 87, 91, 97, 104, 111, 115, 124, 128, 130, 142, 147, 160, 175, 180, 185, 198, 215, 217, 223, 229, 232, 237, 243, 248, 252, 257, 260, 269, 282, 287, 294, 297, 302, 310, 313, 321, 331, 334, 337, 346, 349, 363, 370, 375, 380, 386, 394, 410, 415, 479, 499, 502, 511, 534, 555, 572, 584], "ζ = 1/2": [68, 75, 88, 88, 90, 98, 98, 100, 112, 117, 133, 134, 150, 154, 163, 169, 174, 189, 194, 213, 213, 220, 221, 228, 235, 243, 244, 252, 255, 258, 269, 279, 286, 288, 299, 303, 308, 312, 326, 332, 340, 344, 346, 356, 360, 361, 375, 379, 384, 400, 413, 419, 468, 502, 504, 509, 540, 555, 570, 588]}, "(0, 0, ζ)": {"ζ = 0": [0, 0, 0, 78, 78, 93, 103, 121, 121, 127, 132, 132, 150, 150, 151, 189, 197, 209, 209, 226, 226, 228, 228, 233, 233, 241, 252, 254, 254, 272, 272, 280, 280, 300, 306, 309, 321, 321, 322, 322, 335, 336, 343, 345, 345, 367, 367, 376, 391, 391, 401, 401, 477, 510, 510, 522, 522, 546, 565, 579], "ζ = 3/4*": [51, 51, 89, 91, 91, 100, 111, 111, 113, 121, 121, 128, 143, 143, 148, 179, 189, 189, 214, 219, 219, 223, 233, 233, 238, 238, 242, 242, 248, 267, 267, 284, 293, 293, 300, 301, 301, 321, 321, 322, 327, 347, 350, 350, 354, 373, 373, 388, 388, 390, 410, 410, 465, 519, 519, 522, 527, 527, 569, 584], "ζ = 3/2": [68, 68, 79, 79, 95, 108, 110, 110, 119, 127, 127, 143, 143, 144, 159, 173, 173, 185, 203, 215, 215, 220, 220, 225, 233, 233, 244, 248, 248, 261, 261, 274, 280, 280, 286, 311, 311, 314, 314, 321, 337, 347, 358, 364, 364, 364, 364, 381, 381, 415, 417, 417, 460, 492, 530, 530, 531, 531, 578, 591]}}, "density_of_states": {"bin_width_cm-1": 40, "percent_of_modes": [0, 5, 11, 9, 6, 12, 10, 12, 10, 9, 4, 1, 5, 4, 3]}, "mean_frequency_cm-1": 278, "mean_frequency_by_element_cm-1": {"La": 143, "Sc": 264, "O": 348}, "debye_temperature_of_the_mean_frequency_K": 533, "widest_gap_cm-1": 39, "branch_groups": [{"branches": 52, "range_cm-1": [0, 421], "kinetic_energy_percent": {"O": 55, "La": 34, "Sc": 11}}, {"branches": 6, "range_cm-1": [460, 555], "kinetic_energy_percent": {"O": 94}}, {"branches": 2, "range_cm-1": [565, 591], "kinetic_energy_percent": {"O": 94}}], "zero_point_energy_meV_per_atom": 51.7, "vibrational_free_energy_meV_per_atom": {"50 K": 51, "100 K": 50, "200 K": 38, "298 K": 18, "600 K": -82, "1000 K": -273}, "vibrational_entropy_J_per_K_mol_atoms": {"50 K": 1.6, "100 K": 6.0, "200 K": 15.6, "298 K": 23.4, "600 K": 39.3, "1000 K": 51.7}, "isochoric_heat_capacity_J_per_K_mol_atoms": {"50 K": 3.6, "100 K": 9.8, "200 K": 17.8, "298 K": 21.1, "600 K": 23.8, "1000 K": 24.5}, "isochoric_specific_heat_at_298_K_J_per_g_K": 0.378, "mean_on_site_force_constant_N_per_m": {"La": 211, "Sc": 211, "O": 127}, "rms_displacement_along_one_axis_at_298_K_Å": {"La": 0.072, "Sc": 0.073, "O": 0.088}, "rms_displacement_along_one_axis_at_0_K_Å": {"La": 0.033, "Sc": 0.042, "O": 0.059}, "rms_displacement_by_axis_at_298_K_Å": {"La": {"c": 0.078, "perpendicular to c": 0.069}, "Sc": {"c": 0.076, "perpendicular to c": 0.072}, "O": {"c": 0.093, "perpendicular to c": 0.086}}}, "ground_state": {"method": "r²SCAN", "program": "dft", "energy_above_hull_meV_per_atom": 44, "magnetic_order": "none"}, "notes_on_the_results": {"notes": ["The zone's boundary is listed only where a wave doubles the cell. The softest mode there has 82% of its kinetic energy on La and 12% on O.", "The remaining notes are on the crystal's structure and ground state.", "Learned potentials relaxed some other structures of this formula and put them higher, and DFT didn't calculate them, so one may still be lower."]}, "run_times": {"this_property": ["r²SCAN single point, 23 runs (20 atoms, 32 k-points): 19 to 40 s each on 4 vCPUs (AMD EPYC), summing to 12 min.", "r²SCAN single point, 73 runs (40 atoms, 16 k-points): 13 to 30 s each on 16 vCPUs, summing to 26 min.", "r²SCAN DFPT permittivity and Born charges with their ground state (20 atoms, 32 k-points, further k-points of its own for the field's response): 10 s on 16 vCPUs (AMD EPYC).", "phonopy, phonon spectrum and thermal properties from given force constants (20 atoms): 5 s on 4 vCPUs (AMD EPYC).", "phonopy, phonon density of states from given force constants (20 atoms): 3 s on 4 vCPUs (AMD EPYC).", "phonopy, phonon dispersion from given force constants (20 atoms): 2 s on 4 vCPUs (AMD EPYC).", "Together these used 7.7 vCPU-hours."]}}